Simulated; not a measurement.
{"material": "Im-3m K(110) on Fm-3m TaC(100)", "family": "joints between two conductors", "design": {"substrate": "TaC", "film": "K", "fit": 1}, "method": "One abrupt interface between two stoichiometric slabs in vacuum, at 0 K, with the film strained to the substrate. Indices are on the axes of each space group's standard setting. Each crystal was relaxed beforehand in r²SCAN+rVV10 in VASP. The learned potential PET-MAD ranked its faces and endings, and with D3 chose the arrangement, and but for magnetic metals and some other magnets set the film's thinning and inner displacements and each slab's far face, which DFT holds as they are. r²SCAN+rVV10 in our DFT code (PAW, 480 eV, dipole correction) relaxed up to 6 Å on each side of the interface, and the same atoms of each slab alone, for up to three pairs of endings. The values are those of the pair with the highest work of separation less the cost of its two cuts, which is the potential's less what the bare slabs gain in DFT.", "check_against_measurements": {"summary": "The works were compared with published values for 30 pairs. The 6 pairs of solid elements, whose values rest on estimated surface energies, were 0.27 J/m² off (root mean square), but the 24 of a metal on a carbide, nitride or boride, mostly measured as liquid drops and then raised by 28% (the median by which the solid metals' calculated surface energies exceed their liquids' measured surface tensions), were 1.3 J/m² too high on average, and their differences hardly beat predicting none (1.15 against 1.26 J/m²). The work functions of 41 faces, nearly all of elements, were 0.31 eV off, and 0.11 eV too low on average. Works between other compounds, and the distance, are unchecked. About a fifth of the library was added after this comparison: most of its magnets, ordered alloys and semimetals, every crystal of over 24 atoms, and those with Pr, Nd or a noble gas.", "properties": {"work of separation": {"bar": "missed, with an error in a change of 1.18 J/m², against a bar of 0.45 and 1.44 for predicting no change", "least_change_taken_as_resolved": "1.45 J/m²"}, "contact potential": {"bar": "missed, with an error in a change of 0.41 eV, against a bar of 0.30 and 0.82 for predicting no change", "least_change_taken_as_resolved": "0.45 eV"}}}, "warnings": ["Nothing tests how far the two crystals would react in time, or whether this interface could be grown. Other faces, endings or oxygen contents can give very different values."], "substrate": {"formula": "TaC", "space_group": "Fm-3m", "lattice_lengths_A": [4.455, 4.455, 4.455], "face": "(100)", "cells_in_the_ending": 1, "outer_planes_before_relaxing": "TaC, TaC at 2.2 Å", "on_the_relaxed_bare_face": "each element's outermost atom lies at a depth of 0.0 Å for C and 0.2 Å for Ta", "bare_work_function_eV": 3.59}, "film": {"formula": "K", "space_group": "Im-3m", "lattice_lengths_A": [5.304, 5.304, 5.304], "face": "(110)", "cells_in_the_ending": 1, "outer_planes_before_relaxing": "K, K at 3.8 Å", "note": "The lattice lengths are the unstrained crystal's, and the bare levels the strained film's.", "bare_work_function_eV": 2.43}, "fit": "5 cells of K(110) on 10 of TaC(100), with [1-1-3] along [010], in 99.2 Å² and 140 atoms; the film is strained by +1.6% and −1.8% in the plane and −0.5% along its normal", "values": {"work_of_separation_J_per_m2": 0.68, "shortest_distance_across_A": 2.97, "contact_potential_eV": -1.16}, "standard_errors": {}, "definitions": {"work_of_separation_J_per_m2": "The energy to part the interface into two relaxed slabs, with the film still strained.", "shortest_distance_across_A": "The shortest distance between an atom of the substrate and one of the film.", "contact_potential_eV": "The film's work function less the substrate's, on the bare faces that join."}, "search": ["the learned potential PET-MAD, with D3's dispersion, relaxed 32 placings, and has a work of separation of 0.64 J/m² for this one", "TaC ends, before relaxing and in one cell of its face, in TaC, TaC at 2.2 Å"], "other_endings": [], "bonding": "shortest distance across 2.97 Å (K–C, the film's atom first); contacts within 1.17 times their covalent radii and 0.7 Å of both atoms' shortest: K–C 5.0 per nm² at 2.97–3.16 Å, K–Ta 9.1 per nm² at 3.37–3.79 Å", "structure": {"cell_A": [[-6.301, 6.301, 0.0], [-9.451, -6.301, 0.0], [0.0, 0.0, 38.4]], "symbols": "Ta C Ta C Ta C Ta C Ta C Ta C Ta C Ta C Ta C Ta C Ta C Ta C Ta C Ta C Ta C Ta C Ta C Ta C Ta C Ta C Ta C Ta C Ta C Ta C Ta C Ta C Ta C Ta C Ta C Ta C Ta C Ta C Ta C Ta C Ta C Ta C Ta C Ta C Ta C Ta C Ta C Ta C Ta C Ta C Ta C Ta C Ta C Ta C Ta C Ta C Ta C Ta C Ta C Ta C Ta C Ta C Ta C Ta C Ta C Ta C K K K K K K K K K K K K K K K K K K K K", "substrate_atoms": 120, "positions_from_the_learned_potential_A": [[-11.02, 1.58, 6.81], [-6.3, -3.15, 6.59], [-12.6, -0.0, 8.95], [-11.03, 1.58, 8.87], [-11.03, 1.58, 11.12], [-9.45, 0.0, 11.12], [-12.6, -0.0, 13.36], [-11.02, 1.57, 13.32], [-11.02, 1.59, 15.5], [-12.59, -0.0, 15.57], [-12.58, 0.01, 17.61], [-11.03, 1.58, 17.89], [-7.87, -1.57, 6.81], [-9.45, 0.0, 6.59], [-9.45, -3.15, 8.95], [-7.88, -1.57, 8.87], [-7.88, -1.58, 11.12], [-6.3, -3.15, 11.12], [-9.45, -3.15, 13.37], [-7.87, -1.58, 13.32], [-7.88, -1.58, 15.52], [-9.45, -3.16, 15.59], [-9.46, -3.17, 17.64], [-7.88, -1.58, 17.92], [-7.87, 1.58, 6.81], [-9.45, 3.15, 6.59], [-9.45, -0.0, 8.95], [-7.88, 1.58, 8.87], [-7.88, 1.58, 11.12], [-6.3, -0.0, 11.12], [-9.45, -0.0, 13.37], [-7.87, 1.58, 13.32], [-7.86, 1.56, 15.51], [-9.45, 0.0, 15.59], [-9.46, 0.01, 17.64], [-7.87, 1.57, 17.91], [-7.87, 4.73, 6.81], [-3.15, 0.0, 6.59], [-9.45, 3.15, 8.95], [-7.88, 4.73, 8.87], [-7.88, 4.73, 11.12], [-6.3, 3.15, 11.12], [-9.46, 3.15, 13.36], [-7.88, 4.72, 13.32], [-7.87, 4.73, 15.5], [-9.44, 3.15, 15.58], [-9.43, 3.14, 17.63], [-7.88, 4.72, 17.89], [-4.72, -1.57, 6.81], [-6.3, 0.0, 6.59], [-6.3, -3.15, 8.95], [-4.72, -1.57, 8.87], [-4.73, -1.58, 11.12], [-9.45, 3.15, 11.12], [-6.29, -3.15, 13.37], [-4.72, -1.57, 13.32], [-4.73, -1.59, 15.52], [-6.31, -3.16, 15.59], [-6.31, -3.17, 17.64], [-4.72, -1.59, 17.91], [-4.72, 1.58, 6.81], [-6.3, 3.15, 6.59], [-6.3, -0.0, 8.95], [-4.72, 1.58, 8.87], [-4.73, 1.58, 11.12], [-3.15, -0.0, 11.12], [-6.3, -0.0, 13.37], [-4.72, 1.57, 13.32], [-4.73, 1.57, 15.51], [-6.3, -0.01, 15.6], [-6.3, -0.01, 17.65], [-4.73, 1.57, 17.91], [-14.17, -1.57, 6.81], [-9.45, -6.3, 6.59], [-6.3, 3.15, 8.95], [-14.18, -1.57, 8.87], [-14.18, -1.58, 11.12], [-3.15, 3.15, 11.12], [-6.29, 3.15, 13.36], [-14.18, -1.57, 13.32], [-14.17, -1.58, 15.51], [-6.3, 3.15, 15.58], [-6.29, 3.17, 17.62], [-14.18, -1.57, 17.9], [-11.02, -4.72, 6.81], [-12.6, -3.15, 6.59], [-3.15, -0.0, 8.95], [-11.03, -4.73, 8.87], [-1.58, 1.58, 11.12], [-0.0, 0.0, 11.12], [-3.14, 0.0, 13.37], [-11.03, -4.72, 13.32], [-1.58, 1.57, 15.52], [-3.16, -0.01, 15.59], [-3.16, -0.02, 17.64], [-1.58, 1.57, 17.91], [-11.02, -1.57, 6.81], [-12.6, 0.0, 6.59], [-12.6, -3.15, 8.95], [-11.03, -1.57, 8.87], [-11.03, -1.58, 11.12], [-9.45, -3.15, 11.12], [-3.15, 3.15, 13.37], [-11.02, -1.58, 13.32], [-11.02, -1.58, 15.51], [-3.15, 3.15, 15.59], [-3.16, 3.15, 17.65], [-11.03, -1.58, 17.91], [-7.87, -4.72, 6.81], [-9.45, -3.15, 6.59], [-15.75, -0.0, 8.95], [-7.88, -4.73, 8.87], [-7.88, -4.73, 11.12], [-12.6, -0.0, 11.12], [-0.0, -0.0, 13.36], [-7.87, -4.73, 13.32], [-7.88, -4.73, 15.5], [-6.3, 6.3, 15.59], [-6.3, 6.29, 17.64], [-7.88, -4.73, 17.89], [-8.24, -4.07, 31.81], [-9.19, -1.55, 28.09], [-8.22, -4.08, 24.36], [-8.94, -1.55, 20.76], [-7.61, 4.75, 31.81], [-2.26, 0.97, 28.09], [-7.62, 4.75, 24.32], [-2.09, 1.25, 20.77], [-10.13, 0.97, 31.81], [-4.78, -2.81, 28.09], [-10.16, 0.96, 24.29], [-4.62, -2.48, 20.75], [-12.65, -2.81, 31.81], [-13.6, -0.29, 28.09], [-12.65, -2.82, 24.44], [-13.52, -0.45, 20.77], [-5.72, -0.29, 31.81], [-6.67, 2.23, 28.09], [-5.73, -0.27, 24.44], [-6.64, 2.08, 20.76]], "relaxed_positions_A": [[-11.02, 1.58, 6.81], [-6.3, -3.15, 6.59], [-12.6, -0.0, 8.95], [-11.03, 1.58, 8.87], [-11.03, 1.58, 11.12], [-9.45, 0.0, 11.12], [-12.6, 0.0, 13.39], [-11.02, 1.58, 13.33], [-11.02, 1.58, 15.54], [-12.6, 0.0, 15.59], [-12.58, 0.01, 17.65], [-11.02, 1.58, 17.89], [-7.87, -1.57, 6.81], [-9.45, 0.0, 6.59], [-9.45, -3.15, 8.95], [-7.88, -1.57, 8.87], [-7.88, -1.58, 11.12], [-6.3, -3.15, 11.12], [-9.45, -3.15, 13.39], [-7.88, -1.58, 13.33], [-7.88, -1.57, 15.55], [-9.45, -3.15, 15.61], [-9.46, -3.16, 17.68], [-7.88, -1.58, 17.91], [-7.87, 1.58, 6.81], [-9.45, 3.15, 6.59], [-9.45, -0.0, 8.95], [-7.88, 1.58, 8.87], [-7.88, 1.58, 11.12], [-6.3, 0.0, 11.12], [-9.45, -0.0, 13.39], [-7.88, 1.58, 13.33], [-7.86, 1.57, 15.54], [-9.45, 0.0, 15.6], [-9.45, 0.02, 17.67], [-7.87, 1.58, 17.91], [-7.87, 4.73, 6.81], [-3.15, 0.0, 6.59], [-9.45, 3.15, 8.95], [-7.88, 4.73, 8.87], [-7.88, 4.73, 11.12], [-6.3, 3.15, 11.12], [-9.45, 3.16, 13.39], [-7.87, 4.73, 13.33], [-7.88, 4.73, 15.54], [-9.45, 3.15, 15.6], [-9.43, 3.15, 17.66], [-7.88, 4.73, 17.89], [-4.72, -1.57, 6.81], [-6.3, 0.0, 6.59], [-6.3, -3.15, 8.95], [-4.72, -1.57, 8.87], [-4.73, -1.58, 11.12], [-9.45, 3.15, 11.12], [-6.3, -3.15, 13.39], [-4.73, -1.58, 13.33], [-4.73, -1.57, 15.55], [-6.3, -3.15, 15.6], [-6.31, -3.16, 17.67], [-4.73, -1.59, 17.9], [-4.72, 1.58, 6.81], [-6.3, 3.15, 6.59], [-6.3, -0.0, 8.95], [-4.72, 1.58, 8.87], [-4.73, 1.58, 11.12], [-3.15, 0.0, 11.12], [-6.3, 0.0, 13.39], [-4.72, 1.57, 13.34], [-4.72, 1.57, 15.55], [-6.3, -0.0, 15.62], [-6.3, -0.01, 17.7], [-4.73, 1.58, 17.93], [-14.17, -1.57, 6.81], [-9.45, -6.3, 6.59], [-6.3, 3.15, 8.95], [-14.18, -1.57, 8.87], [-14.18, -1.58, 11.12], [-3.15, 3.15, 11.12], [-6.3, 3.15, 13.39], [-14.18, -1.57, 13.33], [-14.17, -1.57, 15.54], [-6.3, 3.16, 15.6], [-6.29, 3.17, 17.66], [-14.17, -1.56, 17.9], [-11.02, -4.72, 6.81], [-12.6, -3.15, 6.59], [-3.15, -0.0, 8.95], [-11.03, -4.73, 8.87], [-1.58, 1.58, 11.12], [0.0, 0.0, 11.12], [-3.15, -0.0, 13.39], [-11.03, -4.72, 13.33], [-1.58, 1.58, 15.55], [-3.15, -0.0, 15.61], [-3.16, -0.01, 17.68], [-1.58, 1.57, 17.9], [-11.02, -1.57, 6.81], [-12.6, 0.0, 6.59], [-12.6, -3.15, 8.95], [-11.03, -1.57, 8.87], [-11.03, -1.58, 11.12], [-9.45, -3.15, 11.12], [-3.15, 3.15, 13.39], [-11.03, -1.58, 13.33], [-11.02, -1.58, 15.54], [-3.15, 3.15, 15.62], [-3.16, 3.16, 17.69], [-11.02, -1.57, 17.92], [-7.87, -4.72, 6.81], [-9.45, -3.15, 6.59], [-15.75, -0.0, 8.95], [-7.88, -4.73, 8.87], [-7.88, -4.73, 11.12], [-12.6, 0.0, 11.12], [0.0, 0.0, 13.39], [-7.88, -4.73, 13.33], [-7.88, -4.72, 15.54], [-6.3, 6.3, 15.6], [-6.3, 6.3, 17.67], [-7.87, -4.73, 17.9], [-8.24, -4.07, 31.91], [-9.18, -1.55, 28.18], [-8.21, -4.08, 24.45], [-8.95, -1.57, 20.8], [-7.61, 4.75, 31.91], [-2.25, 0.97, 28.18], [-7.61, 4.75, 24.41], [-2.07, 1.26, 20.81], [-10.13, 0.97, 31.91], [-4.77, -2.81, 28.18], [-10.15, 0.97, 24.39], [-4.64, -2.49, 20.8], [-12.65, -2.81, 31.91], [-13.59, -0.29, 28.18], [-12.65, -2.82, 24.52], [-13.67, -0.48, 20.8], [-5.72, -0.29, 31.91], [-6.66, 2.23, 28.18], [-5.72, -0.27, 24.53], [-6.69, 2.01, 20.81]], "largest_force_eV_per_A": 0.068}, "run_times": ["structure search with the learned potential PET-MAD and D3 (140 atoms): 99 s on 16 vCPUs (Intel Xeon).", "r²SCAN+rVV10 relaxation of a slab in our DFT code, 2 runs (20 to 140 atoms): 45 to 1,192 s each on 16 vCPUs (AMD EPYC).", "r²SCAN+rVV10 single point of a slab in our DFT code, 2 runs (20 to 140 atoms): 41 to 1,534 s each on 16 vCPUs (AMD EPYC, Intel Xeon).", "r²SCAN+rVV10 relaxation of a slab in our DFT code (120 atoms): 191 s on 16 vCPUs (AMD EPYC).", "r²SCAN+rVV10 single point of a slab in our DFT code (120 atoms): 187 s on 16 vCPUs (AMD EPYC)."]}